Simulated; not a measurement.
{"formula": "LaYSc4", "space_group": "Cmcm", "property": "magnetic ground state among collinear orders", "method": {"name": "r²SCAN", "program": "dft", "known_error": "On metals with no moment on V to Ni or in an f shell in our tests, it told rightly whether a magnet has a net moment or is an antiferromagnet in 4 of 7, gave moments to 7 of 18 that have no magnetic order, and made weak magnets' moments several times too large. Its competing phases and elements may have used any of our builds. Put on one zero, their energies agreed within 0.13 meV per atom in nine of ten, but about one magnetic run in fifty ended in another state."}, "notes": ["The moments are spins alone, and a site's is that within a sphere whose radius is about 0.4 of its atom's shortest bond.", "A label such as Sc1 counts that element's sites, in the structure's order."], "caution": "Some of these results are doubtful; see the notes after them.", "structure": {"cell": {"a": 6.58, "b": 18.801, "c": 5.441}, "sites": [["La", "4c", 0, 0.1224, 0.25], ["Y", "4c", 0, 0.6268, 0.25], ["Sc", "8g", 0.2455, 0.4582, 0.25], ["Sc", "8g", 0.2486, 0.2913, 0.25]], "relaxed_in": "r²SCAN", "starting_structure": "a calculated one from the Alexandria database"}, "values": {"magnetic_order": "antiferromagnetic", "kind_of_order_is_decided_in_this_method": true, "net_moment_μB_per_formula_unit": 0.0, "site_moments_μB": {"Sc1": [0.29, -0.29], "Sc2": [0.27, -0.27]}, "list_of_orders": [{"order": "the ground state's order (spins opposed in none of the Sc2–Sc2 pairs at 3.13 Å, none of the Sc1–Sc2 pairs at 3.14 Å, all of the Sc1–Sc1 pairs at 3.23 Å and all of the Sc2–Sc2 pairs at 3.27 Å)", "energy_meV_per_magnetic_atom": -7.1}, {"order": "spins opposed in all of the Sc1–Sc1 pairs at 3.23 Å (0.3 μB on only half of the Sc)", "energy_meV_per_magnetic_atom": -4.4}, {"order": "spins opposed in none of the Sc2–Sc2 pairs at 3.13 Å and all at 3.27 Å (0.3 μB on only half of the Sc)", "energy_meV_per_magnetic_atom": -4.2}, {"order": "weak moments", "energy_meV_per_magnetic_atom": -4.2}, {"order": "parallel spins on Sc2 with Sc1 opposed (0.2 μB on only half of the Sc)", "energy_meV_per_magnetic_atom": 0}]}, "ground_state": {"method": "r²SCAN", "program": "dft", "energy_above_hull_meV_per_atom": 100}, "notes_on_the_results": {"notes": ["By their coarse meshes of k-points, the list's energies can be several meV off.", "Spins are parallel out to 3.14 Å, and opposed in all of the Sc1–Sc1 pairs at 3.23 Å and in all of the Sc2–Sc2 pairs at 3.27 Å. The spins form alternating (100) layers, 3.3 Å apart. DFT often gives a metal weak moments that the real one lacks, so this one's may not be real.", "This is the lowest state found from 14 collinear starts. The list's distances and energies, per Sc, are from rougher runs with fewer k-points, on the structure relaxed from parallel spins. With the full k-points, and relaxed only where that promised a gain, this state lies 6.7 meV per Sc below parallel spins. Relaxing this order promised next to no gain, so its structure is the one to which the parallel start relaxed. The list leaves out further states, from −1.1 up."]}}